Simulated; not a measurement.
{"material": "amorphous SiO₂/largely crystalline HfO₂ with an oxide layer of 50% B and 50% Sc", "family": "dipole layers between amorphous silica and largely crystalline hafnia", "design": {"dopant": "B", "codopant": "Sc", "share": 50}, "added_cations_1e14_per_cm2": {"B": 3.63, "Sc": 3.63}, "method": "Learned potentials made this structure. NEP89 quenched the two films, and PET-MAD relaxed them, and then, with every mass set to 25 u, melted the middle of the stack at 5000 K, held it at 3200 K for 4.5 ps, cooled it to 1400 K in 9 ps and then to 100 K, and relaxed it. r²SCAN at 500 eV (PAW, Γ point, dipole correction) then relaxed it for up to 12 steps, towards 0.12 eV/Å. Atoms tagged 0 stayed where the potentials put them, and those tagged 2 moved as one body. The undoped stacks' and crystalline oxides' values were calculated beforehand in the DFT code, with the same PAW files. A threshold shift is the vacuum step of a blank, which is the same stack with a layer of HfO₂, less this stack's.", "check_against_measurements": "This method missed its check: for six elements, differences between mean shifts were 0.32 V off, where 0.25 was allowed and predicting no change gives 0.44. That supports a large change's direction, and not its size. The other quantities are unchecked. No measured shift was compared for B. Measured with Sc alone, in other stacks: −0.05 V for a whole film of its oxide, with fixed charge taken out (Adachi et al., ECS Transactions 11(4), 157, 2007).", "limits": "There is no silicon channel, gate metal or fixed charge, and the layer was put at the interface by hand. The potentials have no explicit long-range electrostatics. PET-MAD's energies favour large dipoles more than r²SCAN's do, so it probably exaggerates differences between layers. The slab's free faces can set its gap. The melt's height is fixed by an assumed volume for each oxide, which the added thickness mostly repeats.", "note": "This is one small glass. Its step scatters from glass to glass by 0.6 to 1.2 V, depending on the layer, so only the mean of many is a prediction. A state's shares are as the DFT code divides it among the atoms, and another division would give other shares.", "zero_of_the_shifts": "The blank only adds HfO₂ to HfO₂, which should shift nothing, yet its vacuum step lies 0.26 ± 0.05 V from that of the stack with no layer, for an unknown cause. So the zero of these shifts is unsure by about that much, and those from the blank were mostly more negative than the measured ones. This layer's mean shift is negative from the blank and positive from the stack with no layer, so the calculation doesn't show which way it moves a threshold.", "threshold_shift_of_all_cells_V": {"mean": -0.208, "standard_error": 0.075, "cells": 126, "mean_from_the_stack_with_no_layer": 0.061}, "r2SCAN": {"vacuum_step_hafnia_less_silica_eV": -1.587, "slab_gap_eV": 4.122, "highest_filled_state_shares": {"O": 0.94, "Si": 0.02, "Hf": 0.01, "Sc": 0.02, "B": 0.0}, "lowest_empty_state_shares": {"O": 0.38, "Si": 0.0, "Hf": 0.56, "Sc": 0.06, "B": 0.0}, "threshold_shift_V": 0.321, "largest_force_left_eV_per_angstrom": 0.051, "dopants": {"B": {"effective_coordination_number": 2.97, "oxygen_bond_angstrom": 1.373, "share_of_its_oxygens_on_Si": 0.18, "share_of_its_oxygens_on_Hf": 0.73}, "Sc": {"effective_coordination_number": 4.28, "oxygen_bond_angstrom": 2.064, "share_of_its_oxygens_on_Si": 0.28, "share_of_its_oxygens_on_Hf": 0.78}}, "Si_O_Si_bridges": 43, "oxygens_on_one_Si": 10, "O_O_bonds": 0}, "structure_from_the_learned_potentials": {"cell_angstrom": [10.5, 10.5, 29.0], "elements": "O O Si O O O O O O Si Si O Si Si Si O O O Si O O O Si O O O Si Si O O Si O O O Si O Si O O Si O O O O O Si O Si O Si Si O O Si Si Si O O O O O Si O O O O Si Si O O O O Hf O O Hf Hf O O Hf O O O Hf O O O O O O O O O Hf O O O Hf Hf O O Hf O Hf O O Hf O Hf O Hf O O O Hf O Hf Hf O O O O O Hf Hf O Hf Hf Hf Hf O O O O O O Hf O O O O Hf O O Sc O O B O O O O Sc O B O O Sc O O Sc O B B", "tags": "01111011100000101111101111100001011011100010001001100011011011101101010121122121111122211211222211222111122221212111122222112112111111221122222211111111111111111111", "positions_angstrom": [[4.499, 5.243, 8.201], [2.068, 2.51, 9.728], [5.274, 2.409, 11.033], [7.271, 7.766, 13.191], [2.517, 8.207, 11.74], [5.368, 9.921, 8.03], [1.181, 9.023, 14.574], [9.457, 9.425, 11.864], [6.4, 6.256, 10.034], [0.792, 3.009, 8.851], [7.914, 2.068, 6.577], [8.447, 5.785, 8.71], [2.76, 0.124, 5.836], [0.438, 2.083, 6.066], [7.938, 6.762, 9.864], [2.792, 8.955, 5.423], [2.634, 2.622, 16.397], [9.361, 4.026, 12.382], [9.064, 4.301, 13.971], [9.11, 6.802, 11.059], [8.29, 8.372, 9.55], [0.823, 3.657, 5.682], [3.87, 7.313, 11.769], [5.848, 1.261, 10.0], [7.029, 10.153, 12.086], [9.119, 1.466, 11.839], [2.211, 1.808, 11.179], [3.788, 9.513, 8.224], [1.086, 4.467, 8.132], [6.609, 2.054, 5.572], [2.963, 7.455, 6.254], [3.883, 6.189, 10.592], [4.731, 3.863, 5.946], [8.579, 0.208, 14.124], [5.018, 5.375, 9.763], [4.02, 1.155, 5.418], [4.06, 5.628, 14.448], [0.567, 8.651, 10.076], [5.202, 8.243, 11.56], [8.201, 5.135, 7.253], [9.337, 1.757, 5.824], [6.716, 5.608, 6.684], [1.1, 2.598, 12.186], [8.079, 3.522, 7.281], [2.84, 0.066, 7.456], [6.01, 0.874, 8.446], [5.188, 3.858, 10.287], [5.057, 2.26, 6.104], [9.622, 5.495, 6.483], [10.005, 2.783, 11.586], [8.546, 0.1, 12.509], [3.342, 8.028, 7.731], [1.396, 0.926, 5.376], [5.08, 5.308, 6.671], [1.959, 9.291, 10.683], [8.247, 7.237, 14.351], [7.493, 1.018, 7.767], [1.673, 0.282, 11.274], [8.177, 5.625, 14.247], [1.676, 6.366, 6.271], [3.86, 6.653, 13.217], [6.22, 8.869, 12.634], [10.103, 3.061, 9.977], [4.261, 6.503, 5.873], [3.253, 9.553, 9.735], [8.117, 3.044, 14.481], [0.707, 5.04, 6.62], [9.556, 8.369, 10.66], [0.707, 1.94, 7.648], [3.757, 1.981, 11.579], [5.08, 1.998, 7.717], [5.474, 9.504, 16.245], [9.042, 4.7, 22.085], [7.709, 2.217, 19.237], [5.455, 10.23, 20.027], [3.79, 2.113, 23.19], [7.29, 2.114, 23.192], [5.614, 0.886, 14.846], [5.54, 6.062, 23.565], [2.49, 8.933, 18.284], [6.75, 5.815, 17.741], [5.377, 3.029, 16.198], [0.741, 4.897, 17.698], [9.162, 8.655, 17.45], [0.286, 8.836, 21.809], [9.043, 3.258, 23.614], [3.79, 8.836, 21.806], [5.68, 1.232, 18.019], [7.825, 7.795, 15.867], [3.794, 6.114, 21.607], [6.222, 2.471, 12.297], [4.216, 3.041, 18.868], [7.285, 8.834, 21.807], [9.035, 9.948, 22.092], [7.288, 6.116, 21.607], [9.036, 0.814, 23.564], [2.087, 4.822, 19.983], [0.272, 5.829, 19.434], [5.538, 9.952, 22.095], [7.295, 3.585, 21.798], [2.039, 3.255, 23.608], [0.363, 0.629, 19.459], [0.202, 1.768, 15.353], [4.267, 1.262, 16.378], [8.944, 4.993, 19.915], [0.291, 6.116, 21.605], [5.543, 4.702, 22.083], [5.539, 0.817, 23.571], [0.287, 7.359, 23.195], [9.046, 10.205, 19.91], [3.789, 7.36, 23.195], [5.306, 9.219, 13.908], [9.034, 8.504, 23.619], [8.216, 2.929, 17.11], [8.869, 1.466, 15.656], [5.612, 5.284, 19.934], [7.496, 6.398, 19.447], [0.289, 2.112, 23.189], [2.038, 6.06, 23.561], [3.793, 3.584, 21.797], [2.039, 0.813, 23.562], [0.286, 0.865, 21.606], [7.232, 8.41, 18.48], [7.173, 0.209, 19.103], [7.285, 7.36, 23.196], [0.495, 9.657, 18.008], [2.29, 3.527, 18.173], [2.038, 9.947, 22.09], [5.873, 7.559, 16.88], [3.811, 6.067, 19.419], [3.368, 0.203, 17.878], [1.969, 1.977, 19.43], [2.155, 10.024, 20.014], [0.073, 7.626, 16.222], [3.796, 0.865, 21.608], [2.038, 8.503, 23.618], [3.946, 1.145, 19.537], [10.015, 2.184, 18.51], [7.286, 0.866, 21.608], [0.291, 3.585, 21.795], [5.536, 8.506, 23.624], [2.042, 4.699, 22.083], [9.039, 6.062, 23.563], [5.541, 3.26, 23.61], [1.841, 6.277, 16.579], [2.608, 8.368, 16.326], [2.54, 5.285, 15.027], [5.51, 10.005, 14.975], [10.477, 4.401, 14.717], [8.386, 0.049, 17.199], [4.703, 4.281, 13.894], [4.377, 7.75, 18.444], [1.441, 3.143, 14.757], [3.351, 5.252, 17.677], [8.7, 2.488, 18.316], [9.749, 7.778, 14.027], [4.929, 6.464, 15.564], [6.154, 3.347, 17.912], [9.425, 7.251, 18.884], [2.965, 0.012, 15.244], [6.043, 2.903, 14.17], [1.806, 7.154, 18.913], [0.198, 8.146, 14.923], [2.289, 9.362, 15.352]]}, "structure_after_r2SCAN": {"cell_angstrom": [10.5, 10.5, 29.0], "elements": "O O Si O O O O O O Si Si O Si Si Si O O O Si O O O Si O O O Si Si O O Si O O O Si O Si O O Si O O O O O Si O Si O Si Si O O Si Si Si O O O O O Si O O O O Si Si O O O O Hf O O Hf Hf O O Hf O O O Hf O O O O O O O O O Hf O O O Hf Hf O O Hf O Hf O O Hf O Hf O Hf O O O Hf O Hf Hf O O O O O Hf Hf O Hf Hf Hf Hf O O O O O O Hf O O O O Hf O O Sc O O B O O O O Sc O B O O Sc O O Sc O B B", "tags": "01111011100000101111101111100001011011100010001001100011011011101101010121122121111122211211222211222111122221212111122222112112111111221122222211111111111111111111", "positions_angstrom": [[4.499, 5.243, 8.201], [2.067, 2.51, 9.73], [5.26, 2.395, 11.04], [7.252, 7.749, 13.179], [2.501, 8.194, 11.721], [5.368, 9.921, 8.03], [1.195, 8.972, 14.555], [9.461, 9.399, 11.857], [6.398, 6.226, 10.044], [0.792, 3.009, 8.851], [7.914, 2.068, 6.577], [8.447, 5.785, 8.71], [2.76, 0.124, 5.836], [0.438, 2.083, 6.066], [7.93, 6.748, 9.867], [2.792, 8.955, 5.423], [2.635, 2.571, 16.366], [9.348, 4.0, 12.368], [9.071, 4.269, 13.957], [9.108, 6.785, 11.056], [8.272, 8.359, 9.56], [0.823, 3.657, 5.682], [3.853, 7.299, 11.752], [5.824, 1.254, 9.998], [7.027, 10.12, 12.033], [9.109, 1.443, 11.814], [2.203, 1.797, 11.173], [3.788, 9.513, 8.224], [1.086, 4.467, 8.132], [6.609, 2.054, 5.572], [2.963, 7.455, 6.254], [3.867, 6.168, 10.587], [4.731, 3.863, 5.946], [8.56, 0.182, 14.092], [5.011, 5.358, 9.764], [4.02, 1.155, 5.418], [4.06, 5.608, 14.42], [0.558, 8.638, 10.05], [5.187, 8.218, 11.535], [8.201, 5.135, 7.253], [9.337, 1.757, 5.824], [6.716, 5.608, 6.684], [1.083, 2.573, 12.183], [8.079, 3.522, 7.281], [2.84, 0.066, 7.456], [6.01, 0.874, 8.446], [5.176, 3.847, 10.303], [5.057, 2.26, 6.104], [9.622, 5.495, 6.483], [9.996, 2.761, 11.572], [8.535, 0.076, 12.475], [3.342, 8.028, 7.731], [1.396, 0.926, 5.376], [5.08, 5.308, 6.671], [1.946, 9.28, 10.666], [8.239, 7.206, 14.323], [7.493, 1.018, 7.767], [1.659, 0.27, 11.256], [8.179, 5.594, 14.217], [1.676, 6.366, 6.271], [3.847, 6.652, 13.209], [6.208, 8.849, 12.599], [10.097, 3.048, 9.967], [4.261, 6.503, 5.873], [3.245, 9.552, 9.731], [8.131, 3.015, 14.481], [0.707, 5.04, 6.62], [9.553, 8.348, 10.648], [0.707, 1.94, 7.648], [3.743, 1.97, 11.597], [5.08, 1.998, 7.717], [5.509, 9.45, 16.202], [9.046, 4.636, 22.071], [7.702, 2.151, 19.226], [5.464, 10.167, 20.012], [3.794, 2.05, 23.177], [7.294, 2.05, 23.179], [5.624, 0.861, 14.842], [5.543, 5.999, 23.552], [2.492, 8.87, 18.262], [6.754, 5.776, 17.735], [5.375, 2.995, 16.187], [0.749, 4.831, 17.682], [9.184, 8.59, 17.428], [0.29, 8.773, 21.795], [9.047, 3.194, 23.601], [3.794, 8.772, 21.792], [5.69, 1.172, 17.996], [7.826, 7.738, 15.846], [3.798, 6.05, 21.593], [6.224, 2.439, 12.295], [4.21, 2.966, 18.837], [7.288, 8.771, 21.794], [9.038, 9.885, 22.078], [7.292, 6.052, 21.593], [9.039, 0.75, 23.551], [2.09, 4.75, 19.969], [0.276, 5.761, 19.411], [5.542, 9.889, 22.081], [7.298, 3.522, 21.785], [2.043, 3.192, 23.595], [0.36, 0.563, 19.444], [0.196, 1.706, 15.33], [4.271, 1.212, 16.368], [8.946, 4.936, 19.903], [0.294, 6.053, 21.592], [5.546, 4.638, 22.07], [5.543, 0.754, 23.558], [0.291, 7.296, 23.181], [9.049, 10.136, 19.897], [3.792, 7.296, 23.181], [5.286, 9.226, 13.854], [9.038, 8.44, 23.606], [8.22, 2.864, 17.1], [8.864, 1.417, 15.635], [5.615, 5.214, 19.919], [7.503, 6.344, 19.437], [0.292, 2.049, 23.175], [2.042, 5.997, 23.548], [3.796, 3.521, 21.783], [2.042, 0.75, 23.548], [0.29, 0.802, 21.592], [7.242, 8.363, 18.47], [7.175, 0.133, 19.07], [7.289, 7.296, 23.182], [0.504, 9.589, 17.999], [2.292, 3.461, 18.151], [2.042, 9.884, 22.076], [5.875, 7.514, 16.868], [3.81, 6.002, 19.4], [3.392, 0.127, 17.862], [1.976, 1.896, 19.392], [2.16, 9.952, 19.996], [0.084, 7.572, 16.193], [3.8, 0.802, 21.594], [2.042, 8.439, 23.604], [3.953, 1.076, 19.522], [10.01, 2.13, 18.527], [7.29, 0.802, 21.595], [0.294, 3.522, 21.781], [5.539, 8.443, 23.61], [2.046, 4.636, 22.07], [9.042, 5.999, 23.55], [5.545, 3.196, 23.596], [1.842, 6.212, 16.555], [2.623, 8.297, 16.305], [2.552, 5.238, 15.006], [5.515, 9.976, 14.939], [10.489, 4.357, 14.698], [8.414, -0.019, 17.176], [4.718, 4.272, 13.861], [4.379, 7.686, 18.43], [1.436, 3.077, 14.724], [3.355, 5.189, 17.664], [8.697, 2.429, 18.314], [9.743, 7.75, 14.009], [4.925, 6.436, 15.547], [6.16, 3.295, 17.895], [9.431, 7.171, 18.842], [2.993, -0.059, 15.229], [6.046, 2.888, 14.163], [1.814, 7.084, 18.898], [0.204, 8.1, 14.897], [2.312, 9.292, 15.331]]}, "run_times": ["melt and quench of 2 cells with the learned potential PET-MAD, 64 runs (164 atoms): 2,344 to 6,112 s each on 4 vCPUs (AMD EPYC, Intel Xeon).", "r²SCAN relaxation, 128 runs (164 atoms): 100 to 1,274 s each on 16 vCPUs (AMD EPYC, Intel Xeon).", "HSE06 single point, 4 runs (164 atoms): 484 to 896 s each on 16 vCPUs (AMD EPYC, Intel Xeon)."]}